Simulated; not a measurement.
{"formula": "CsScMo2O8", "space_group": "P-3m1", "property": "point defect", "of": {"defect": "Mo vacancy"}, "method": {"name": "r²SCAN supercell at one k-point, searched from several starting structures in PBEsol, corrected for its size, and set against HSE06's band edges", "program": "VASP 6.6.1, with our DFT code for the band edges and the permittivity, and pydefect 0.10.1 for the correction"}, "notes": ["Charges from +2 to −6 were calculated, in a supercell of 48 atoms whose images lie 10.0 Å apart. There, at one mean-value k-point, away from Γ, VASP relaxed 58 defect structures with PBEsol, and then, with r²SCAN, the best at each charge that the defect held. A relaxation stops, often at its first step in the second functional, once it is predicted to gain under 4 meV more in the first or 8 meV in the second, and that gain is counted. One that runs out of steps may have up to 50 meV left. The size correction (after Kumagai and Oba) uses a static permittivity of 5.5 to 8.4 by axis.", "Only the nearest neighbours are listed, so longer bonds may be left out.", "The remaining notes are on the crystal's structure and ground state.", "In a wide-gap oxide of Ti, V, Nb, Ta, Mo or W, the gap in r²SCAN is typically 0 to 15% below the measured edge of absorption, by our tests."], "caution": "Some of these results are doubtful; see the notes after them.", "values": {"stable_charges": null, "transition_levels": null, "formation_energy_with_fermi_level_at_valence_band_top_eV": null, "formation_energy_with_fermi_level_in_mid_gap_eV": null}, "structure": {"cell": {"a": 5.837, "c": 8.083}, "sites": [["Cs", "1a", 0, 0, 0], ["Sc", "1b", 0, 0, 0.5], ["Mo", "2d", "1/3", "2/3", 0.2777], ["O", "2d", "1/3", "2/3", 0.0646], ["O", "6i", 0.1662, 0.8338, 0.3464]], "relaxed_in": "r²SCAN", "starting_structure": "a calculated one from the Materials Cloud three-dimensional crystals database, as copied in the data set Massive Atomic Diversity"}, "ground_state": {"method": "r²SCAN", "program": "our DFT code", "energy_above_hull_meV_per_atom": 0, "magnetic_order": "none"}, "notes_on_the_results": {"notes": ["The band edges are HSE06's, by our DFT code, 5.2 eV apart. Aligned by the mean electrostatic potential, HSE06's valence-band top lies 0.69 eV below r²SCAN's, and its conduction-band bottom 0.39 eV above r²SCAN's, whose gap is 4.13 eV with the supercell's settings. Unless it is said below, a deep level stays put while those edges move, so its depth changes by that edge's shift.", "The defect's levels aren't settled, since at a charge of −4, −5 and −6 the whole cell rearranged. Started from the same rearrangement, the perfect supercell gains nothing that matters in PBEsol, so the rearrangement is the defect's own, and reaches too far for this cell.", "The study goes on without counting those runs of the defect, so none of the numbers below is settled. That leaves no calculated state at a charge of −5 and −6, though one there may be stable. It may lie far lower, so any formation energy below may be far too high, and any charge beyond those that were calculated is a guess. As the Fermi level rises through the gap, the defect's charge goes from +2 to +1, then 0, then −1, then −2, then −4. (+2/+1) lies 1.17 eV above the valence-band top and 4.04 eV below the conduction-band bottom. (+1/0) lies 3.31 eV above the valence-band top and 1.89 eV below the conduction-band bottom. (0/−1) lies 3.64 eV above the valence-band top and 1.57 eV below the conduction-band bottom. (−1/−2) lies 3.98 eV above the valence-band top and 1.22 eV below the conduction-band bottom. (−2/−4) lies 4.97 eV above the valence-band top and 0.24 eV below the conduction-band bottom. It takes more than one electron at once (negative U), and there the charge −3 lies 0.26 eV higher.", "At a charge of −4, one O atom nearby moves 2.2 Å away from the site, and then has 1 Mo at 1.81 Å, and two O have formed a bond of 1.42 Å. At a charge of −2, one O atom nearby moves 2.6 Å away from the site, and then has 1 Mo at 1.76 Å, while one other O atom moves 2.3 Å, and 3 atoms have between them formed 2 O–O bonds of 1.46 Å. At a charge of −1, with one unpaired electron and 81% of the atoms' spin on three O, one O atom nearby moves 2.9 Å, into the empty site, and then has 2 O at 1.38 Å. At a charge of 0, one O atom nearby moves 1.9 Å, into the empty site, and then has 2 O at 1.43 Å, while one other O atom moves 1.7 Å, and 4 atoms have between them formed 3 O–O bonds of 1.43 Å. At a charge of +1, with one unpaired electron and 98% of the atoms' spin on four O, one O atom nearby moves 2.4 Å, into the empty site, and then has 1 O at 1.29 Å, while one other O atom moves 1.6 Å, and 4 atoms have between them formed 2 O–O bonds of 1.29 Å.", "Formation energy, not settled: 5.82 eV with the Fermi level in mid-gap (2.04 eV at the valence-band top and 3.25 eV at the conduction-band bottom), under the conditions of growth that favour the defect most, with a chemical potential, counted from the element at 0 K, of −5.68 eV for Mo, in equilibrium with O₂ gas at 1000 K and 1 bar, solid Sc₂O₃ from the Materials Project and solid Cs₂MoO₄ from the Materials Project. Under the conditions that favour it least, it costs 4.66 eV more.", "At a charge of 0 the defect can capture a hole from the valence-band top, which frees 3.31 eV. Its luminescence isn't settled, since its levels aren't, so these numbers are only for information. The atoms then move, by 4.3 amu^½ Å in mass-weighted distance, and give 2.09 eV to phonons, so the emission peaks at 1.22 eV. Of that relaxation, 0.41 eV is the correction for the cell's size, mostly for the ions' polarisation beyond it. The motion and its forces are only those within the cell. By the forces that set off that motion, the phonons' mean energy is 54 meV, and so the Huang–Rhys factor is 39. That makes the band 0.79 eV wide at half its height in the cold, and 0.89 eV at 300 K. The two states' parabolas cross 0.18 eV up, which is the classical barrier to capture without light. Any error in HSE06's gap passes into these energies.", "At a charge of −2, −3, −4, −5 and −6 at least one starting structure didn't settle, or rearranged the whole cell, and is left out. At a charge of −4 or above, the vacancy's holes can bond the anions around it in many ways. So further starting structures brought those anions together, or moved one towards the empty site. The most promising new structures, if any, were also relaxed in r²SCAN, and count where it finds them clearly lower. A still lower one isn't ruled out. That near the conduction-band bottom, and at so high a charge, (−2/−4) may not lie in the gap at all, given the error of the correction for the cell's size.", "These further numbers aren't settled. States at a charge of −4, −5 and −6 aren't counted, since the whole cell rearranged. If they are counted, then by r²SCAN's own states, at +2, +1, 0, −1, −2, −3, −4, −5 and −6, (−2/−4) lies 0.91 eV below the conduction-band bottom, (−4/−6) lies 0.02 eV below the conduction-band bottom and the uncounted state at a charge of −5 misses being stable by 0.30 eV."], "on_the_method": {"known_error": "This sort of defect wasn't checked systematically, but donors' levels deeper than 0.1 eV were 0.4 eV from measured ones on average, and anion vacancies' 0.6 eV; formation energies were 0.5 eV off for Schottky and Frenkel pairs, nearly all in halides, and a like calculation of neutral oxygen vacancies was 0.8 eV off."}}, "run_times": {"this_property": ["Our DFT code, r²SCAN single point (12 atoms, 48 k-points): 6 s on 4 vCPUs (AMD EPYC).", "Our DFT code, HSE06 single point (12 atoms, 36 k-points): 18 s on 16 vCPUs (AMD EPYC).", "Our DFT code, r²SCAN single point with band energies (12 atoms, 100 k-points, bands at 4 k-points): 7 s on 4 vCPUs (AMD EPYC).", "Our DFT code, r²SCAN DFPT Γ-point phonons, permittivity and Born charges with their ground state (12 atoms, 48 k-points, further k-points of its own for the field's response): 25 s on 16 vCPUs (AMD EPYC).", "pydefect, finite-size charge corrections, 64 runs: 2 to 4 s each on 4 vCPUs, summing to 2.6 min.", "Its runs, timed or not, include those on the perfect crystal, and any on an element, but not those behind its hull of competing phases."]}}